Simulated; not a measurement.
{"formula": "EuFe2(SeO3)4", "space_group": "P2/m", "property": "magnetic ground state among collinear orders", "method": {"name": "r²SCAN+U (U = 2.5 eV on Fe)", "program": "dft", "known_error": "On oxides and halides with a U in our tests, it told rightly whether a magnet has a net moment or is an antiferromagnet in 158 of 184, missed measured ordered moments by 0.3 μB on average, and gave an order to 10 of 11 that really have none. Its competing phases and elements may have used any of our builds. Put on one zero, their energies agreed within 0.13 meV per atom in nine of ten, but about one magnetic run in fifty ended in another state."}, "notes": ["The moments are spins alone, and a site's is that within a sphere whose radius is about 0.4 of its atom's shortest bond.", "A label such as Fe1 counts that element's sites, in the structure's order.", "r²SCAN puts Eu's filled 4f levels too high, which narrows the gap of a compound of divalent Eu or closes it, and its volume can be 5% too small. It also binds trivalent Eu too weakly, by about 0.6 eV for each Eu atom beyond its usual error, in our test against measurement."], "caution": "Some of these results are doubtful; see the notes after them.", "values": {"magnetic_order": "antiferromagnetic", "kind_of_order_is_decided_in_this_method": false, "net_moment_μB_per_formula_unit": 0.0, "site_moments_μB": {"Eu": [6.39, -6.39], "Fe1": [3.77, -3.77], "Fe2": [4.0, -4.0], "O1": [0.05, -0.05], "O2": [0.07, -0.07], "O3": [0.06, -0.06], "O4": [0.07, -0.07]}, "list_of_orders": [{"order": "the ground state's order (spins opposed in all of the Fe1–Fe1 pairs at 5.42 Å, half of the Fe1–Fe2 pairs at 5.60 Å, none of the Fe1–Fe1 pairs at 7.02 Å and all of the Eu–Fe1 pairs at 3.53 Å)", "energy_meV_per_magnetic_atom": -3.0}, {"order": "spins opposed in none of the Fe1–Fe1 pairs at 5.42 Å, all of the Fe1–Fe2 pairs at 5.60 Å, none of the Fe1–Fe1 pairs at 7.02 Å and all of the Eu–Fe1 pairs at 3.53 Å", "energy_meV_per_magnetic_atom": -2.9}, {"order": "spins opposed in all of the Fe1–Fe1 pairs at 5.42 Å, half of the Fe1–Fe2 pairs at 5.60 Å, all of the Fe1–Fe1 pairs at 7.02 Å and all of the Eu–Fe1 pairs at 3.53 Å", "energy_meV_per_magnetic_atom": -2.5}, {"order": "Eu opposed to Fe (spins opposed in none of the Fe1–Fe1 pairs at 5.42 Å, none of the Fe1–Fe2 pairs at 5.60 Å, none of the Fe1–Fe1 pairs at 7.02 Å and all of the Eu–Fe1 pairs at 3.53 Å)", "energy_meV_per_magnetic_atom": -2.4}, {"order": "parallel spins", "energy_meV_per_magnetic_atom": 0}]}, "structure": {"cell": {"a": 7.024, "b": 5.415, "c": 7.053, "beta": 91.65}, "sites": [["Eu", "1a", 0, 0, 0], ["Fe", "1c", 0, 0, 0.5], ["Fe", "1e", 0.5, 0.5, 0], ["Se", "2m", 0.4137, 0, 0.778], ["Se", "2n", 0.2003, 0.5, 0.3818], ["O", "2m", 0.2772, 0, 0.5793], ["O", "2n", 0.4028, 0.5, 0.2596], ["O", "4o", 0.0736, 0.255, 0.2881], ["O", "4o", 0.3123, 0.2317, 0.912]], "relaxed_in": "r²SCAN+U (U = 2.5 eV on Fe)", "starting_structure": "a guess, made by putting other elements into another crystal's structure, and relaxing or resizing it with learned potentials"}, "ground_state": {"method": "r²SCAN+U", "program": "dft", "energy_above_hull_meV_per_atom": 19}, "notes_on_the_results": {"notes": ["By their coarse meshes of k-points, the list's energies can be several meV off.", "Its Eu has a moment of about 6 μB, which marks it as trivalent, or nearly so. The real trivalent ion has no moment in its ground state, since its orbital moment, which is left out here, cancels its spin. r²SCAN+U also puts its one empty majority-spin 4f level at or just above the Fermi level, which closes any real gap or makes it far too narrow.", "The magnetic order is undecided, since the lowest states are too close to rank with confidence. One of them has a net moment of 3.0 μB per formula unit, and the values are for another. Fe spins are opposed in all of the Fe1–Fe1 pairs at 5.42 Å and in all of the Fe2–Fe2 pairs at 5.42 Å. Eu spins are opposed in all of the Eu–Eu pairs at 5.42 Å and in none at 7.02 Å. The spins form (012) layers 1.5 Å apart, two up and two down.", "This is the lowest state found from 16 collinear starts. The list's distances and energies, per Eu or Fe atom, are from rougher runs with fewer k-points, on the structure relaxed from parallel spins. With the full k-points, and relaxed only where that promised a gain, this state lies 5.6 meV per Eu or Fe atom below parallel spins. Relaxing this order promised next to no gain, so its structure is the one to which the parallel start relaxed. The list leaves out further states, from −2.4 up.", "The electrons with a U may settle in several states, and this is the lowest that a search found in this cell.", "The ground state's Fermi level lies less than 0.1 eV above a gap of about 0.5 eV, with 2 electrons between them for every 38 atoms, and less than 0.1 eV below a gap of about 1.0 eV, with 2 holes between them for every 38 atoms.", "The crystal comes out as a metal with its U, which suits insulators: a U favours moments, and an order of charges or orbitals that would open a gap can be missed."]}}